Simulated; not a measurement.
{"formula": "YTiO3", "space_group": "Pnma", "property": "effective masses", "method": {"name": "r²SCAN+U without spin–orbit coupling or phonons, as the bare bands' conductivity masses, averaged over each edge's carriers at 300 K", "program": "The DFT code and BoltzTraP2 26.3.1"}, "notes": ["A carrier's mass is the harmonic mean over directions.", "The distance to the next band is the least at one k-point, among the states within 0.1 eV of the edge.", "A density-of-states mass is that of one band with both spins which would hold as many carriers.", "The moments are held in their order, which a real crystal may have lost at 300 K. Another order, even of nearly the same energy, can halve or double a heavy mass.", "These masses can depend strongly on the U, and with the same U two codes differed by a quarter in one of our tests. Real carriers in such a crystal may hop as small polarons, which are left out.", "Coordinates of k are in the reciprocal axes of the conventional cell.", "The remaining notes are on the crystal's structure and ground state.", "r²SCAN+U can choose the wrong magnetic order, or give one to a crystal that really has none.", "A U can give moments to a compound with one d electron that really has none, as it does the metal SrVO₃, and VO₂, whose ions really pair."], "caution": "Some of these results are doubtful; see the notes after them.", "values": {"electron_mass_mₑ": 3.1, "electron_masses_by_direction_mₑ": {"along c": 2.0, "along a": 3.6, "along b": 4.9}, "electron_density_of_states_mass_mₑ": 2.2, "effective_density_of_conduction_states_at_300_K_per_cm3": 8.3e+19, "conduction_bottom_at": "Γ", "distance_to_the_next_conduction_band_of_its_spin_eV": 0.11, "distance_to_the_conduction_bottom_of_the_other_spin_eV": 0.53, "hole_mass_mₑ": 7.0, "hole_masses_by_direction_mₑ": {"along c": 6.1, "along b": 7.2, "along a": 8.0}, "hole_density_of_states_mass_mₑ": 8.4, "effective_density_of_valence_states_at_300_K_per_cm3": 6.1e+20, "valence_top_at": "near k = (0.37, 0.33, 0)", "distance_to_the_next_valence_band_of_its_spin_eV": 0.0, "distance_to_the_valence_top_of_the_other_spin_eV": "over 3"}, "structure": {"cell": {"a": 5.725, "b": 7.613, "c": 5.332}, "sites": [["Y", "4c", 0.0749, 0.25, 0.4768], ["Ti", "4a", 0, 0, 0], ["O", "4c", 0.4553, 0.25, 0.625], ["O", "8d", 0.1894, 0.5585, 0.6903]], "relaxed_in": "r²SCAN+U (U = 1.4 eV on Ti)", "starting_structure": "a measured one from the Crystallography Open Database"}, "ground_state": {"method": "r²SCAN+U", "program": "dft", "energy_above_hull_meV_per_atom": 0, "magnetic_order": "ferromagnetic"}, "notes_on_the_results": {"notes": ["Holes, whose edge lies at a point near k = (0.37, 0.33, 0): 6.07 mₑ along c, 7.19 along b and 8.03 along a, with a harmonic mean of 7.00. Their density-of-states mass, that of one band with both spins which would hold as many carriers as all their valleys do, is 8.38 mₑ. At the edge's own wavevector, the next band of its spin lies 0.08 eV lower. Among the states within 0.1 eV of the edge, that vertical distance falls to zero. The other spin's edge lies about 3.06 eV lower.", "The gap of these bands, 1.20 eV, is well under HSE06's, 2.16, but HSE06 can overstate the gaps of such compounds, so either may be the nearer.", "The remaining notes are on the crystal's structure and ground state.", "Learned potentials relaxed some other structures of this formula and put them higher, and DFT didn't calculate them, so one may still be lower."], "on_the_method": {"known_error": "We have no test on magnets or on bands as narrow as its electrons' and holes', whose masses depend strongly on the functional and the U, and whose real carriers often hop as small polarons."}}, "run_times": {"this_property": ["r²SCAN+U single point with band energies, 7 runs (20 atoms, 200 k-points, spin-polarised): from 33 s (bands at 1 k-point) to 90 s (bands at 320 k-points) on 16 vCPUs, summing to 7.1 min.", "BoltzTraP2, band interpolation and Boltzmann transport (20 atoms, 8 bands, 566 irreducible k-points): 23 s on 4 vCPUs (AMD EPYC).", "Together these used 1.9 vCPU-hours."]}}